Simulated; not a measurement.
{"material": "amorphous SiO₂/largely crystalline HfO₂ with an oxide layer of 50% Ge and 50% Sr, at 3.6×10¹⁴ cations/cm²", "family": "thinner and thicker dipole layers between amorphous silica and largely crystalline hafnia", "design": {"dopant": "Sr", "codopant": "Ge", "share": 50, "cations": 4}, "added_cations_1e14_per_cm2": {"Ge": 1.81, "Sr": 1.81}, "method": "Learned potentials made this structure. NEP89 quenched the two films, and PET-MAD relaxed them, and then, with every mass set to 25 u, melted the middle of the stack at 5000 K, held it at 3200 K for 4.5 ps, cooled it to 1400 K in 9 ps and then to 100 K, and relaxed it. r²SCAN in our DFT code at 500 eV (PAW, Γ point, dipole correction) then relaxed it for up to 12 steps, towards 0.12 eV/Å. Atoms tagged 0 stayed where the potentials put them, and those tagged 2 moved as one body. The undoped stacks' and crystalline oxides' values were calculated beforehand in our DFT code, with the same PAW files. A threshold shift is the vacuum step of a blank, which is the same stack with a layer of HfO₂, less this stack's. The blank's layer has as many cations as this one. What HSE06 adds to the blank is taken from a blank with eight. No cell was tested for whether bonds still join the silica to the hafnia.", "check_against_measurements": {"summary": "At these doses this method failed its check, on La, Al and Y. With 4 cations their shifts from the blank were 0.165 V off (root mean square), where predicting no shift gives 0.166, and with 12 they were 0.37 V off, against 0.29. From the stack with no layer, which wasn't the check's zero, they were 0.05 and 0.20 V off. At both doses the three came out in the measured order, and differences between them were 0.04 and 0.31 V off, against 0.26 and 0.47 for predicting none. The measured values were interpolated or scaled from other doses. The other elements, and the gap, thickness and energy, are unchecked.", "properties": {}}, "limits": "There is no silicon channel, gate metal or fixed charge, and the layer was put at the interface by hand. The potentials have no explicit long-range electrostatics. PET-MAD's energies favour large dipoles more than r²SCAN's do, so it probably exaggerates differences between layers. The slab's free faces can set its gap. The melt's height is fixed by an assumed volume for each oxide, which the added thickness mostly repeats.", "zero_of_the_shifts": "The blank only adds HfO₂ to HfO₂, which should shift nothing, yet its vacuum step lies 0.21 ± 0.05 V from that of the stack with no layer, for an unknown cause. So the zero of these shifts is unsure by about that much, and those from the blank were mostly more negative than the measured ones.", "cells": 128, "threshold_shift_V": {"mean": -0.44, "standard_error": 0.072}, "added_thickness_angstrom": {"mean": 1.361, "standard_error": 0.023}, "slab_gap_r2SCAN_plus_HSE06_opening_eV": {"mean": 4.928, "standard_error": 0.051}, "energy_per_cation_from_crystalline_oxide_eV": {"mean": -0.656, "standard_error": 0.067}, "single_cells_shifts_V": [-0.73, -0.04, 0.65, -1.75, 0.03, -0.11, -0.38, 0.21, -0.63, -0.59, -0.77, -0.02, -0.46, -0.55, -1.73, -0.81, 0.11, -0.15, 0.37, -0.32, -0.33, -0.42, -1.9, 1.03, -0.44, -0.51, -0.94, -1.39, -0.43, -1.5, -1.91, -0.75, -1.48, -1.17, 0.23, -0.76, -1.63, 0.66, 0.1, -0.79, -0.41, 1.09, -2.01, -0.18, 0.64, -0.32, -1.42, 0.68, 0.72, 0.86, 0.11, -1.52, -0.31, -0.98, 0.28, -0.36, -1.01, -0.38, -1.33, 0.12, -1.53, -0.13, -2.14, -1.82, 0.36, -1.13, -0.44, -0.43, 0.22, -0.68, -0.71, -3.17, 1.29, 0.93, -0.66, 0.33, 0.81, -0.68, -0.19, -0.07, 0.66, -0.86, -0.67, -0.2, -0.03, 0.23, -1.38, -1.14, -0.07, -0.93, -1.3, -1.35, 0.15, 1.08, -1.1, -0.82, -0.91, 0.41, -1.23, -1.41, -0.09, -1.05, 0.3, 0.11, -0.33, -0.71, -0.39, -1.48, 0.19, 0.39, -1.01, -0.62, -0.24, -0.66, -0.26, -0.61, 0.27, -0.59, -0.09, 0.02, -0.49, -0.49, 0.04, 0.39, -2.04, -0.77, 1.29, 1.08], "report": "Means over 128 cells, each ± its standard error. Learned potentials melted, quenched and relaxed them, and r²SCAN relaxed their middles further.\nThreshold shift from the blank: −0.44 ± 0.07 V. Single cells scatter by 0.81 V, with quartiles of −0.93, −0.43 and +0.11 V.\nThat is a dipole of −0.32 ± 0.05 D for each added cation, counted positive where the hafnia's side is positive.\nFrom the stack with no layer, the shift would be −0.23 ± 0.08 V. At this dose that zero came nearer the measurements, on the three elements that were compared.\nFormal ionic charges on the same atoms, with no electronic screening, would give −0.93 ± 0.29 V from the blank.\nIn 4 of the cells, HSE06 at fixed atoms moves the shift by −0.01 ± 0.02 V. That isn't included.\nNo measured shift was compared for Ge.\nMeasured with Sr alone, in other stacks: the most negative of five caps of unknown dose (Kirsch et al., Applied Physics Letters, 2008), whose shifts were 0.25 to 0.6 V in size (Sivasubramani et al., VLSI Symposium 2007).\nGe: effective coordination number 4.1, with Ge–O bonds of 1.77 Å. Of its oxygens, 36% also bind Si and 60% Hf. Its depths have a standard deviation of 1.7 Å.\nSr: effective coordination number 5.2, with Sr–O bonds of 2.54 Å. Of its oxygens, 48% also bind Si and 65% Hf. Its depths have a standard deviation of 1.5 Å.\nAgainst the stack with no layer, Si–O–Si bridges change by −0.5 ± 0.2 a cell, and oxygens on just one Si by +1.2 ± 0.4. Against the blank, whose HfO₂ itself opens about two bridges, they change by +1.0 ± 0.2 and −1.9 ± 0.4.\nCells with an O–O bond: 1.\nThickness added to the stack with no layer: +1.36 ± 0.02 Å. The melt was held 1.28 Å taller, by an assumed 35.2 Å³ for each added cation with its oxygen, so this thickness mostly repeats an input.\nGap of the whole slab: 4.93 ± 0.05 eV, against 5.13 in the blank. It is r²SCAN's mean of 3.86 eV, plus the 1.07 eV that HSE06 adds in 4 of the cells.\nIn r²SCAN the highest filled state lies 95% on O, with 27% in the two unmelted outer layers. In r²SCAN the lowest empty state lies 50% on O, 37% on Hf, 7% on Ge, with 48% in the two unmelted outer layers. A state's shares are as our DFT code divides it among the atoms, and another division would give other shares.\nEnergy to take in a cation from GeO₂ (space group 136, relaxed in r²SCAN in VASP) and SrO (space group 225, relaxed in r²SCAN in VASP): −0.66 ± 0.07 eV. It includes what the fast quench leaves in the glass.\nThe blank's layer has as many cations as this one. What HSE06 adds to the blank is taken from a blank with eight. No cell was tested for whether bonds still join the silica to the hafnia.\nr²SCAN's root mean square force on the melted atoms was 0.19 eV/Å before it relaxed them. The largest force left in a cell has a median of 0.10 eV/Å, and is at most 2.31.", "run_times": ["melt and quench of 2 cells with the learned potential PET-MAD, 64 runs (154 atoms): 1,842 to 5,367 s each on 4 vCPUs (AMD EPYC, Intel Xeon).", "r²SCAN relaxation in our DFT code, 128 runs (154 atoms): 109 to 813 s each on 16 vCPUs (AMD EPYC, Intel Xeon).", "HSE06 single point in our DFT code, 4 runs (154 atoms): 447 to 645 s each on 16 vCPUs (AMD EPYC)."]}